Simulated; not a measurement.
{"formula": "Ta10Nb", "space_group": "C2/m", "property": "optical response and colour of a metal", "method": {"name": "r²SCAN", "program": "dft", "known_error": "In our tests on 21 metals, its reflectance near 633 nm missed the measured one by 4 percentage points in the median, but by 19 to 28 in copper, TiN and AuAl₂, and in an earlier test by 38 in VN."}, "notes": ["The spectrum is that of independent particles, without local fields or spin–orbit coupling. The free electrons' damping isn't calculated, but taken as 0.1 eV. The transitions between bands are smeared by 0.1 eV, and their lifetimes, which would smooth peaks and dips, are left out.", "A reflectance is a flat surface's at normal incidence, and the colour is that of its mirror reflection in daylight. They and ε are means over polarisations. The film is free-standing and has that mean ε, and the sunlight is AM1.5G. The sphere is far smaller than the wavelength, and a value for a range is a mean over photon energy. The dip is the lowest clear local minimum from 390 to 750 nm, and its place is only rough.", "The lowest plasmon is taken as the first energy at which ε₁ rises through zero with an ε₂ under 2, or under 5 if that zero is sharp. The strongest peak of energy loss can lie far higher. Over 8 eV ε₁ often grazes zero, so the plasmon can be many eV wide, and another zero could have counted. Its energy hasn't been tested against measurement."], "values": {"unscreened_plasma_energy_of_free_electrons_eV": 7.8, "least_unscreened_plasma_energy_over_polarisations_eV": 7.44, "polarisation_of_plasmon_and_onset": "in the direction in which the crystal conducts best", "lowest_plasmon_eV": 20.2, "interband_onset_eV": null, "reflectance_percent": {"450 nm": 42, "550 nm": 35, "633 nm": 53, "650 nm": 60}, "permittivity_at_633_nm": {"ε1": -4.2, "ε2": 6.7}, "dip_in_reflectance": {"wavelength_nm": 560, "reflectance_percent": 35}, "interband_ε2": {"0.5 eV": 17, "0.75 eV": 7.2, "1 eV": 6.5, "1.25 eV": 7.5, "1.5 eV": 7.3, "2 eV": 6.0, "3 eV": 15, "5 eV": 16}, "plasmonic_quality_−ε1/ε2_at_633_nm": 0.64, "colour_CIELAB": {"L*": 68, "a*": 12, "b*": -4, "C*": 12}, "sunlight_absorbed_by_an_opaque_piece_percent": 32, "daylight_through_a_10_nm_film_percent": 45, "width_of_hyperbolic_range_eV": 0.0, "absorption_of_a_small_sphere_in_water_um2_per_um3": {"400 to 700 nm": 19, "700 to 1350 nm": 3.6}, "mean_interband_ε2_from_800_to_2500_nm": 7.9}, "structure": {"cell": {"a": 16.858, "b": 3.302, "c": 7.391, "beta": 105.22}, "sites": [["Ta", "4i", 0.0911, 0, 0.4581], ["Ta", "4i", 0.1824, 0, 0.9083], ["Ta", "4i", 0.2719, 0, 0.3632], ["Ta", "4i", 0.3643, 0, 0.8185], ["Ta", "4i", 0.455, 0, 0.2708], ["Nb", "2a", 0, 0, 0]], "relaxed_in": "r²SCAN", "starting_structure": "a guess, made by putting other elements into another crystal's structure, and relaxing or resizing it with learned potentials"}, "ground_state": {"method": "r²SCAN", "program": "dft", "energy_above_hull_meV_per_atom": 9, "magnetic_order": "none"}, "notes_on_the_results": {"notes": ["The DFT code found the electrons' ground state again for the spectrum, with its own PAW datasets, at the structure that an earlier build had relaxed. The spectrum's ε₁ includes, at each photon energy, the part from the empty bands above those that are summed, and from the atoms' cores where their datasets allow that.", "The free electrons' plasma energy is 7.80 eV (8.3 along b, 7.6 at 41° from c and 7.4 at 25° from a). The plasmon is given for light polarised in the direction in which the crystal conducts best. That polarisation's ε₁ first rises through zero at 2.12 eV, but with an ε₂ of 7.6 that is too damped to count as a plasmon. The lowest zero that is sharp, or has little loss, is the plasmon at 20.20 eV.", "Up to 8 eV, the mean ε₂ of the transitions between bands has local peaks of 16 at 3.4 eV and 23 at 5.6 eV. For light polarised in the direction in which the crystal conducts best, the ε₂ of the transitions between bands is already over 1 at 0.3 eV, the lowest energy that is looked at, so no onset is given. A clear window, in which it stays under 1 just above the plasmon, is looked for only where the plasmon lies under 5 eV.", "Between 0.5 and 5 eV, a small sphere of it in water absorbs with its most prominent peak at 1.99 eV, where its cross-section for each volume is 32 μm² per μm³ and ε is −3.4 + 6.6i. The sphere's plasmon needs ε₁ near −3.5 and a small ε₂."]}, "run_times": {"this_property": ["r²SCAN single point with independent-particle optics (11 atoms, 405 k-points, 118 empty bands, k·p interpolation between the k-points): 2.2 min on 16 vCPUs (Intel Xeon)."]}}